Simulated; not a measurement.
{"formula": "Mo2Mn3Si", "space_group": "R-3m", "property": "magnetocrystalline anisotropy and orbital moments", "method": {"name": "r²SCAN with spin–orbit coupling, in the projected form, by second variation, summed by tetrahedra, without the spins' canting", "program": "dft", "known_error": "On 20 ferromagnetic metals in our tests, given their measured structures and orders, it had the measured easy direction for 16 and the anisotropy constant within a factor of two for 10, but another order can reverse its sign. r²SCAN has no unique form for spins that can tilt. On 60 random magnets with small cells, in the DFT code but with smearing, older PAW data and coarser k-meshes, the spin–orbit part in its multicollinear form, which we trust less, differed from the projected form's by a median of 21%, and had the other sign for 6."}, "notes": ["The anisotropy is for 0 K, and includes the dipolar energy. We haven't tested the orbital moments against measurements.", "The remaining notes are on the crystal's structure and ground state.", "r²SCAN can give a metal moments that are too large, or that the real one lacks, and can choose the wrong order."], "caution": "The crystal's structure or ground state is in some doubt; see the notes after the results.", "structure": {"cell": {"a": 4.802, "c": 11.868}, "sites": [["Mo", "6c", 0, 0, 0.3755], ["Mn", "9d", 0.5, 0, 0.5], ["Si", "3a", 0, 0, 0]], "relaxed_in": "r²SCAN", "starting_structure": "a calculated one from the Alexandria database"}, "values": {"anisotropy_constant_MJ_per_m3": 0.4, "anisotropy_energy_meV_per_magnetic_atom": 0.066, "easy_axis": "[0.31 0.62 1]", "hard_axis": "[0.50 1 −0.08]", "direction_is_clear_of_the_k_point_error": true, "orbital_moments_μB": {"spins along [0.31 0.62 1]": {"Mn": 0.014}, "spins along a": {"Mn": 0.02}}}, "ground_state": {"method": "r²SCAN", "program": "dft", "energy_above_hull_meV_per_atom": 60, "magnetic_order": "antiferromagnetic"}, "notes_on_the_results": {"notes": ["In the calculated order, spins are opposed in 2/3 of the Mn–Mn pairs at 2.40 Å. The real crystal's pattern can be another.", "Spin–orbit coupling is added to the collinear state by second variation. In r²SCAN the spin moments within atomic spheres are Mn ±2.58 μB.", "The easiest direction is [0.31 0.62 1]. Spins along a cost 0.066 meV per magnetic atom more, and along [0.50 1 −0.08], the hardest, 0.241. The barrier between the first two is K = 0.40 MJ/m³, to within about 0.04 from the k-points and how they are summed. The order has less symmetry than the crystal, and this is for the domain whose spins are reversed by the shortest step along [110] and kept by that along a.", "In meV per magnetic atom, the energy along a less that along [0.31 0.62 1] is made of +0.034 from spin–orbit coupling in second variation with smearing, −0.013 from removing the smearing and +0.045 from the dipolar fields between the atoms (without a sample's shape). Half the change in each element's spin–orbit energy is Mo +0.033, Mn −0.001, Si +0.003. That splits what two elements cause together equally between them, and would add up to the first part if second order were exact.", "Orbital moments are means over a site's atoms, projected on orthogonalised (Löwdin) atomic orbitals, in second variation, and positive where parallel to the atom's spin.", "The dipolar part is summed over the spin density of the run without spin–orbit coupling. It leaves out each atom's field on itself, taking an atom to be all the points that lie nearest to it. With touching spheres as the atoms, it would be +0.046 meV per magnetic atom, in place of +0.045.", "In its projected form, r²SCAN sees the spin density only along the direction that is being tested, so a tilt of the spins away from that direction has no exchange field. Symmetry lets the spins cant when they lie along some of these directions. The projected form leaves out the energy of that canting, which can exceed the whole anisotropy, and reverse its sign.", "The finest k-mesh has 2,048 points. The directions' energies are summed on it by tetrahedra, which have no smearing but converge more slowly with the k-mesh. The density, the spin and orbital moments and the elements' shares have a Gaussian smearing of 0.1 eV. The PAW data and the cutoff, of 528 eV, are the defaults of the DFT code.", "The remaining notes are on the crystal's structure and ground state.", "Another structure of this formula, one built by analogy with a form of Mo₂Ni₃Si, in space group P6_3/mmc, lies 6 meV per atom below the crystal.", "In its magnetic order, a distortion strains the crystal by up to 0.5% and shifts atoms by up to 0.06 Å, which is averaged out in the structure that is given."]}, "run_times": {"this_property": ["r²SCAN single point (12 atoms, 256 k-points, spin-polarised): 18 s on 8 vCPUs (Intel Xeon).", "NumPy and SciPy, dipolar sum over the spin density: 3 s on 8 vCPUs (Intel Xeon).", "r²SCAN single point with force-theorem magnetic anisotropy, continued from the converged state (12 atoms, 256 k-points, 2,048-point k-mesh for the non-self-consistent bands, spin-polarised): 6.5 min on 8 vCPUs (Intel Xeon).", "Together these used 55 vCPU-minutes."]}}